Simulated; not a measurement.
{"formula": "Cs2H2Cl3F", "space_group": "Fmm2", "property": "band gap", "method": {"name": "HSE06, without phonons or spin–orbit coupling, but for the values that name the coupling", "program": "dft"}, "values": {"band_gap_eV": 6.23, "gap_type": "direct", "valence_top_at": "Γ", "conduction_bottom_at": "Γ", "least_direct_gap_eV": 6.23, "band_gap_with_spin_orbit_eV": 6.22}, "structure": {"cell": {"a": 8.577, "b": 9.856, "c": 10.205}, "sites": [["Cs", "8b", 0.25, 0.25, 0], ["H", "4a", 0, 0, 0.1946], ["H", "4a", 0, 0, 0.7469], ["Cl", "4a", 0, 0, 0.3762], ["Cl", "8c", 0, 0.1569, 0.7498], ["F", "4a", 0, 0, 0.0978]], "relaxed_in": "r²SCAN+rVV10", "starting_structure": "a calculated one from the Open Quantum Materials Database"}, "ground_state": {"method": "r²SCAN+rVV10", "program": "dft", "energy_above_hull_meV_per_atom": 23, "band_gap_eV": 5.42, "magnetic_order": "none"}, "notes_on_the_results": {"notes": ["The gap with spin–orbit coupling is HSE06's, less the 0.01 eV that the coupling takes from the gap in r²SCAN on this structure."], "on_the_method": {"known_error": "In our tests on 19 halides to which it gave over 6 eV, HSE06 was 2 eV narrower than the measured gap on average."}}, "run_times": {"this_property": ["HSE06 single point with band energies (8 atoms, 3×3×3 k-mesh, bands at 4 k-points): 10 s on 16 vCPUs (Intel Xeon).", "r²SCAN single point, 2 runs (8 atoms): 9 s (4×4×4 k-mesh) and 14 s (6×6×6 k-mesh) on 4 vCPUs (Intel Xeon).", "r²SCAN single point with band energies, 2 runs (8 atoms, 4×4×4 k-mesh): 11 s (bands at 4 k-points) and 22 s (bands at 66 k-points) on 4 vCPUs (Intel Xeon).", "r²SCAN+SOC single point with band energies (8 atoms, 4×4×4 k-mesh, with a search for the band edges over many further k-points): 17 s on 16 vCPUs (Intel Xeon).", "Together these used 11 vCPU-minutes.", "Of these, the runs added for a study of the band edges with spin–orbit coupling (methods run: r²SCAN, r²SCAN+SOC) used 8.3 vCPU-minutes.", "A calculation may also rest on runs that weren't added for it."]}}